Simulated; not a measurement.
{"formula": "Ca2Rh4AlSi3", "space_group": "P-4m2", "property": "electric field gradients and quadrupole couplings", "method": {"name": "r²SCAN", "program": "dft", "known_error": "In our tests on 74 crystals, 83 quadrupole couplings of various elements lay typically 10% from the measured ones, and within 25% four times in five, though small ones can be far off."}, "notes": ["The gradients are for atoms at rest. Vzz is the tensor's principal value of largest size. A coupling is the size of eQVzz/h, for the isotope's tabulated quadrupole moment Q (Stone, IAEA, INDC(NDS)-0833, 2021). A site's number counts its element's sites in the structure's order."], "structure": {"cell": {"a": 4.099, "c": 10.008}, "sites": [["Ca", "2g", 0, 0.5, 0.2473], ["Rh", "1a", 0, 0, 0], ["Rh", "1b", 0.5, 0.5, 0], ["Rh", "2g", 0, 0.5, 0.6355], ["Al", "1c", 0.5, 0.5, 0.5], ["Si", "1d", 0, 0, 0.5], ["Si", "2g", 0, 0.5, 0.8773]], "relaxed_in": "r²SCAN", "starting_structure": "a calculated one from the Alexandria database"}, "values": {"sites": {"Ca": {"Vzz_1e21_V_per_m2": 1.05, "asymmetry": 0.2, "isotope": "43Ca", "quadrupole_coupling_size_MHz": 1.03, "highest_NQR_line_MHz": 0.22}, "Rh1": {"Vzz_1e21_V_per_m2": 4.84, "asymmetry": 0.0}, "Rh2": {"Vzz_1e21_V_per_m2": 5.5, "asymmetry": 0.0}, "Rh3": {"Vzz_1e21_V_per_m2": 4.62, "asymmetry": 0.65}, "Al": {"Vzz_1e21_V_per_m2": -0.62, "asymmetry": 0.0, "Vzz_axis": "along c", "isotope": "27Al", "quadrupole_coupling_size_MHz": 2.19, "highest_NQR_line_MHz": 0.657}, "Si1": {"Vzz_1e21_V_per_m2": -1.74, "asymmetry": 0.0}, "Si2": {"Vzz_1e21_V_per_m2": -1.92, "asymmetry": 0.07}}}, "ground_state": {"method": "r²SCAN", "program": "dft", "energy_above_hull_meV_per_atom": 53, "magnetic_order": "none"}, "notes_on_the_results": {"notes": ["By Löwdin's projections, Al's p orbital along the axis of Vzz holds 0.76 electrons, and the two across it 0.67 each on average. These counts move charge from anions to cations, so they compare only between sites with like neighbours, and to about 0.03 electron. In our tests an imbalance of under 0.2 electron followed the gradient poorly.", "At Ca, Rh1, Rh2, Rh3, Si1 and Si2, a coarser mesh of k-points may change the gradient by up to a quarter, or by 0.04 × 10²¹ V/m² where it is small."]}, "run_times": {"this_property": ["r²SCAN single point with electric field gradients, 2 runs (10 atoms): 13 s (1,152 k-points) and 21 s (2,312 k-points) on 16 vCPUs (AMD EPYC).", "r²SCAN single point (10 atoms, 576 k-points): 37 s on 4 vCPUs (AMD EPYC).", "Together these used 12 vCPU-minutes."]}}